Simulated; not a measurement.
{"fragment": "CCCHO", "formula": "C3HO", "face": "Mo(321)", "about": "Part of a network of reactions for the thermal atomic layer deposition of Mo on itself. The slab was cut from the crystal at rev-vdW-DF2's lattice (a = 3.149 Å), and is 8.2 Å thick, with its lowest 45% of atoms held. It has narrow (110) terraces, between close-packed steps. In rev-vdW-DF2's tests of this slab with Cl, CO and an adatom, a finer k-mesh than the energies' moved an energy of adsorption by up to 0.02 eV (0.9%), a wider cell (where the site was the same) by 0.010 eV (0.5%), and more held layers by 0.007 eV (0.4%), where the percentages are of those energies' mean size.", "method": "Plane-wave PAW DFT. rev-vdW-DF2 made the structures and vibrations, from starts that learned potentials proposed, and r²SCAN+rVV10, optB88-vdW and RPBE are single points on those structures. optB88-vdW is close kin to rev-vdW-DF2, so their agreement shows little, and RPBE has no dispersion, so it binds large fragments too weakly. A star marks what is adsorbed. Each fragment is alone in its cell on a clean face, where a film that grows is crowded and rough. Energies are electronic, with no zero-point energy unless they say so. The slab is Mo66, with its lowest 30 atoms held, in a cell of 1.11 nm² by 25 Å, with a dipole correction. Its k-mesh is 2×2 shifted for structures and 3×3 for energies, which are extrapolated from a Gaussian smearing of 0.2 eV. Each energy had a search for lower electronic states. rev-vdW-DF2's also tested for a magnet, and the other methods have spin only where it found one. Free molecules and solids were relaxed in rev-vdW-DF2 too, in cells and meshes of their own, and each method has one cutoff for them and the slab. Atoms count as bonded within 1.22 times the sum of their covalent radii plus 0.1 Å, and hollows of different stacking aren't told apart. Wavenumbers are with the slab held still, so by the reduced mass the stretch of a bond to one of its atoms is too low, by up to about half where that atom is much the lighter.", "search": "The learned potential PET-MAD relaxed 112 starts, which were made by docking it at random sites. It then tried 64 changes to the lowest. Another learned potential relaxed 144 more starts. DFT relaxed 5 of the proposed structures.", "known_errors": ["Against 9 binding energies of H, O and small molecules on Ru, Rh and Ir, derived from measurements, the mean absolute error was 0.33 eV (29% of the mean size) in rev-vdW-DF2, 0.49 (43%) in r²SCAN+rVV10, 0.33 (29%) in optB88-vdW and 0.29 (25%) in RPBE. In rev-vdW-DF2, all of them were too strong. RPBE's error is mostly that of NH₃ and two alkanes, which it binds too weakly or not at all. In rev-vdW-DF2, 7 differences between them of over 0.2 eV (0.61 on average) were 25% off, and 100% had the right sign. So rev-vdW-DF2 missed our pass mark (0.2 eV and 25%, with differences under 50% off and 85% right in sign). Trends between faces are barely tested. No measured case had a halogen, a precursor or a large ligand, or was on Mo or a compound.", "A random 75 early fragments were searched again, about three times as hard and from another seed. In rev-vdW-DF2 that found a state over 0.1 eV lower (3% of a mean formation energy) in 6 of them, by at most 0.8 eV. The larger ones among them had had about 50 to 65 starts on PET-MAD, where later ones have 112."], "first_starts_that_became_something_else_on_PET-MAD": {"CCCO* + H*": 1}, "formation_energy_eV": {"reaction": "3 CH4(g) + H2O(g) → CCCHO* + 6.5 H2(g)", "rev-vdW-DF2": 1.9, "r²SCAN+rVV10": 2.27, "optB88-vdW": 1.97, "RPBE": 3.33, "range": "1.43 eV, 60% of their mean size (0.37 eV without RPBE)", "signs": "agree"}, "in_rev-vdW-DF2": {"bonded": "C to 4 Mo; C to 3 Mo; C to 1 Mo; O to 2 Mo", "bonds_to_the_slab_Å": {"C1–Mo(s)": [2.1, 2.15, 2.2, 2.22], "C2–Mo(s)": [2.26, 2.27, 2.57], "C3–Mo(s)": [2.25], "O5–Mo(s)": [2.1, 2.14]}, "own_bonds_Å": {"C1–C2": 1.45, "C2–C3": 1.46, "C3–H4": 1.09, "C3–O5": 1.4}, "bader_charge_e": -2.06, "bader_charges_e": {"C1": -0.92, "C2": -0.45, "C3": 0.3, "H4": 0.06, "O5": -1.05}, "work_function_eV": {"clean": 4.45, "with_it": 4.5}, "d_band_centre_of_the_bonded_atoms_when_clean_eV": -0.2, "largest_move_of_a_slab_atom_Å": 0.2, "wavenumbers_cm-1": "214 265 329 355 429 453 513 532 690 718 962 990 1132 1246 3056", "poses_and_their_eV_above_it_on_the_structures_mesh": [["C to 4 Mo; C to 3 Mo; C to 1 Mo; O to 2 Mo", 0.0], ["C to 3 Mo; C to 4 Mo; C to 1 Mo; O to 2 Mo", 0.2], ["C to 3 Mo (×2); C to 2 Mo; O to 2 Mo", 0.2], ["C to 4 Mo; C to 3 Mo; C to 1 Mo; O to 1 Mo", 0.35], ["C to 3 Mo; C to 4 Mo; C to 1 Mo; O to 2 Mo", 0.38]], "structure_Å": "C1 0.00 0.00 0.06; C2 -0.65 1.19 0.56; C3 -1.75 0.84 1.47; H4 -2.08 1.46 2.31; O5 -2.02 -0.53 1.61; Mo(s) -1.36 0.73 -1.53; Mo(s) 0.74 -1.22 -1.48; Mo(s) 1.60 1.24 -0.68; Mo(s) -1.24 -1.81 0.08; Mo(s) -0.39 3.12 -0.62; Mo(s) -3.38 0.07 0.11"}, "run_times": ["a search for a fragment's poses with the learned potential PET-MAD (71 atoms): 846 s on 16 vCPUs (Intel Xeon).", "relaxations with a learned potential, and not DFT (71 atoms): 20 s on one shared H100.", "rev-vdW-DF2 relaxation of a slab, 6 runs (66 to 71 atoms): 29 to 202 s each on 16 vCPUs (AMD EPYC, Intel Xeon).", "rev-vdW-DF2 single point on a slab, with a search for lower electronic states, 3 runs (66 to 71 atoms): 16 to 300 s each on 16 vCPUs (AMD EPYC).", "r²SCAN+rVV10 single point on a slab, with a search for lower electronic states, 2 runs (66 to 71 atoms): 117 to 150 s each on 16 vCPUs (AMD EPYC).", "optB88-vdW single point on a slab, with a search for lower electronic states, 2 runs (66 to 71 atoms): 36 to 70 s each on 16 vCPUs (AMD EPYC).", "RPBE single point on a slab, with a search for lower electronic states, 2 runs (66 to 71 atoms): 34 to 92 s each on 16 vCPUs (AMD EPYC, Intel Xeon).", "rev-vdW-DF2 force constants of an adsorbate by finite differences in the DFT code (71 atoms): 2,995 s on 16 vCPUs (Intel Xeon)."]}